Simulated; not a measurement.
{"formula": "TaSe2", "space_group": "R-3m", "property": "plasma frequency and Fermi velocity", "method": {"name": "r²SCAN+rVV10", "program": "The DFT code and BoltzTraP2 26.3.1", "known_error": "In our tests on 28 metals, its plasma frequencies missed the measured ones by 13% in the median and were mostly too high, most of all in the magnets Fe and FeSn, at 1.7 and 2.6 times the measured."}, "notes": ["BoltzTraP2 interpolated the bands from 165 irreducible k-points. The sums over the Fermi surface are at 300 K, without spin–orbit coupling. The plasma frequency is Drude's, unscreened. All electrons are taken to have one mean free path λ, which isn't calculated. Correlations that make electrons heavier are left out.", "The remaining notes are on the crystal's structure and ground state.", "A crystal with this formula and space group has been made, but this one began from another, predicted structure, and needn't have the same arrangement of atoms."], "values": {"plasma_frequency_eV": 4.35, "rms_fermi_velocity_1e5_m_per_s": 5.45, "resistivity_times_mean_free_path_1e-16_ohm_m2": 15.0, "lowest_plasma_frequency_eV": 1.73, "highest_plasma_frequency_eV": 5.18, "resistivity_times_mean_free_path_along_best_axis_1e-16_ohm_m2": 10.9, "resistivity_times_mean_free_path_along_worst_axis_1e-16_ohm_m2": 60.4}, "measured": ["Measured on TaSe2 (P63/mmc): plasma energy 0.746 eV (single crystal, along c, polarised reflectivity).", "Measured on TaSe2 (P63/mmc): plasma energy 0.746 eV (along c, from the spectral weight below 2,000 cm⁻¹, by infrared reflectivity, on a single crystal)."], "structure": {"cell": {"a": 3.482, "c": 38.211}, "sites": [["Ta", "6c", 0, 0, 0.0824], ["Se", "6c", 0, 0, 0.2081], ["Se", "6c", 0, 0, 0.3729]], "relaxed_in": "r²SCAN+rVV10", "starting_structure": "a calculated one from the Alexandria database"}, "ground_state": {"method": "r²SCAN+rVV10", "program": "dft", "energy_above_hull_meV_per_atom": 31, "magnetic_order": "none"}, "notes_on_the_results": {"notes": ["The plasma frequency is 5.18 eV in the ab plane and 1.73 along c, with a root mean square of 4.35. On their own k-mesh, these sums have 0.54 states per eV and atom at the Fermi level.", "The resistivity times λ is 10.9 × 10⁻¹⁶ Ω m² in the ab plane and 60.4 along c, with a harmonic mean of 15.0.", "The remaining notes are on the crystal's structure and ground state.", "The crystal lies 31 meV per atom above another structure of this formula, a measured one (COD 2310532) in space group P6_3/mmc."]}, "run_times": {"this_property": ["r²SCAN+rVV10 single point with band energies (6 atoms, 361 k-points, bands at 72 k-points): 17 s on 4 vCPUs (Intel Xeon).", "r²SCAN+rVV10 single point with band energies, 2 runs (6 atoms, 361 k-points): 9 s (bands at 165 k-points) and 15 s (bands at 320 k-points) on 16 vCPUs (Intel Xeon).", "BoltzTraP2, band interpolation and Boltzmann transport, 2 runs (6 atoms, 9 bands): 8 s (72 irreducible k-points) and 9 s (165 irreducible k-points) on 4 vCPUs (Intel Xeon).", "Together these used 8.7 vCPU-minutes."]}}